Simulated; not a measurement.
{"formula": "HfRhPdPt", "space_group": "Pmmm", "property": "optical response and colour of a metal", "method": {"name": "r²SCAN", "program": "dft", "known_error": "In our tests on 21 metals, its reflectance near 633 nm missed the measured one by 4 percentage points in the median, but by 19 to 28 in copper, TiN and AuAl₂, and in an earlier test by 38 in VN."}, "notes": ["The spectrum is that of independent particles, without local fields or spin–orbit coupling. The free electrons' damping isn't calculated, but taken as 0.1 eV. The transitions between bands are smeared by 0.1 eV, and their lifetimes, which would smooth peaks and dips, are left out.", "A reflectance is a flat surface's at normal incidence, and the colour is that of its mirror reflection in daylight. They and ε are means over polarisations. The film is free-standing and has that mean ε, and the sunlight is AM1.5G. The sphere is far smaller than the wavelength, and a value for a range is a mean over photon energy.", "The lowest plasmon is taken as the first energy at which ε₁ rises through zero with an ε₂ under 2, or under 5 if that zero is sharp. The strongest peak of energy loss can lie far higher. Over 8 eV ε₁ often grazes zero, so the plasmon can be many eV wide, and another zero could have counted. Its energy hasn't been tested against measurement."], "values": {"unscreened_plasma_energy_of_free_electrons_eV": 4.38, "least_unscreened_plasma_energy_over_polarisations_eV": 4.2, "polarisation_of_plasmon_and_onset": "none, as they are those of the mean ε", "lowest_plasmon_eV": 9.71, "interband_onset_eV": null, "reflectance_percent": {"450 nm": 60, "550 nm": 53, "633 nm": 52, "650 nm": 51}, "permittivity_at_633_nm": {"ε1": 18, "ε2": 23}, "interband_ε2": {"0.5 eV": 22, "0.75 eV": 27, "1 eV": 22, "1.25 eV": 18, "1.5 eV": 15, "2 eV": 23, "3 eV": 27, "5 eV": 10}, "colour_CIELAB": {"L*": 78, "a*": 1, "b*": -5, "C*": 5}, "sunlight_absorbed_by_an_opaque_piece_percent": 46, "daylight_through_a_10_nm_film_percent": 15, "width_of_hyperbolic_range_eV": 0.0, "absorption_of_a_small_sphere_in_water_um2_per_um3": {"400 to 700 nm": 7.3, "700 to 1350 nm": 4.8}, "mean_interband_ε2_from_800_to_2500_nm": 22}, "structure": {"cell": {"a": 3.92, "b": 3.947, "c": 4.027}, "sites": [["Hf", "1a", 0, 0, 0], ["Rh", "1f", 0.5, 0.5, 0], ["Pd", "1g", 0, 0.5, 0.5], ["Pt", "1d", 0.5, 0, 0.5]], "relaxed_in": "r²SCAN", "starting_structure": "a calculated one from the Alexandria database"}, "ground_state": {"method": "r²SCAN", "program": "dft", "energy_above_hull_meV_per_atom": 19, "magnetic_order": "none"}, "notes_on_the_results": {"notes": ["The free electrons' plasma energy is 4.38 eV (4.2 along a, 4.3 along b and 4.6 along c). The mean ε₁ first rises through zero at 0.94 eV, but with an ε₂ of 25 that is too damped to count as a plasmon. The lowest zero that is sharp, or has little loss, is the plasmon at 9.71 eV.", "Up to 8 eV, the mean ε₂ of the transitions between bands has a local peak of 33 at 2.7 eV. It is already over 1 at 0.3 eV, the lowest energy that is looked at, so no onset is given. A clear window, in which it stays under 1 just above the plasmon, is looked for only where the plasmon lies under 5 eV.", "Between 0.5 and 5 eV, a small sphere of it in water absorbs with its most prominent peak at 1.28 eV, where its cross-section for each volume is 5.9 μm² per μm³ and ε is 1.7 + 19i for the polarisation that absorbs most. By 5 eV that cross-section has risen further, to 48. The sphere's plasmon needs ε₁ near −3.5 and a small ε₂.", "From 2.62 eV to 3.18 eV, ε₁ is negative for one polarisation and positive for another, and that is the widest of several such stretches. But to count as hyperbolic it has to be larger in size than ε₂ in both, and no such range is 0.05 eV wide. Within that stretch it comes nearest at 3.11 eV, where ε is −3.2 + 29i along a, 4.2 + 33i along b and −1.4 + 20i along c."]}, "run_times": {"this_property": ["r²SCAN single point with independent-particle optics (4 atoms, 896 k-points, 448-point k-mesh for the optics, 80 bands, k·p interpolation between the k-points): 59 s on 4 vCPUs (AMD EPYC)."]}}